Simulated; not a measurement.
{"formula": "CuFeS2", "space_group": "I-42d", "property": "the electronic and static permittivities, Born charges and optical vibrations at Γ", "method": {"name": "the dielectric response, starting from the crystal as relaxed in r²SCAN+rVV10", "program": "our DFT code", "run_in": "r²SCAN+rVV10, with PBEsol+U's ε∞", "by_quantity": ["birefringence: PBEsol+U, on the structure from r²SCAN+rVV10, of the electrons alone, at long wavelengths; in size", "electronic permittivity: PBEsol+U, on the structure from r²SCAN+rVV10", "refractive index: PBEsol+U, on the structure from r²SCAN+rVV10, of the electrons alone, at long wavelengths"], "in_general": "Perturbation theory gives the electronic permittivity and, except in most magnets, the Born charges. Where it can't take the ground state's functional, another stands in. Harmonic vibrations give the ions' part. Against measurements, r²SCAN's electronic permittivity was typically 5% off (HSE06's 2%), at worst 31% high or 66% low, and the top frequency 3%. Across 120 crystals, r²SCAN's static permittivity was typically 4% off below 20, and 21% above. Our DFT code gives the electrons' response and force constants. A repeat uses VASP. Our own scripts take slopes where runs give only forces or Berry phases, impose symmetry and sum rules, find the modes, and apply Gonze and Lee's formulas."}, "caution": "Some of these results are doubtful; see the notes after them.", "structure": {"cell": {"a": 5.242, "c": 10.348}, "sites": [["Cu", "4a", 0, 0, 0], ["Fe", "4b", 0, 0, 0.5], ["S", "8d", 0.2543, 0.25, 0.125]], "relaxed_in": "r²SCAN+rVV10", "starting_structure": "a measured one from the Crystallography Open Database"}, "values": {"electronic_permittivity": "18.04 (in PBEsol+U, on the structure from r²SCAN+rVV10)", "static_permittivity": 20.8, "refractive_index": "4.247 (in PBEsol+U, on the structure from r²SCAN+rVV10)", "birefringence": "0.031 (in PBEsol+U, on the structure from r²SCAN+rVV10)", "lowest_optical_vibration_at_Γ_in_cm⁻¹": "81 (in r²SCAN+rVV10)", "highest_vibration_at_Γ_without_the_longitudinal_shift_in_cm⁻¹": "368 (in r²SCAN+rVV10)", "highest_vibration_at_Γ_with_the_longitudinal_shift_in_cm⁻¹": 390}, "notes_on_the_results": {"notes": ["Our DFT code calculated the vibrations at Γ and the Born charges in r²SCAN+rVV10, from the forces and the Berry phases with atoms moved, for the relaxed crystal, in its magnetic order. Perturbation theory here doesn't take that functional with spin, so the electronic permittivity is PBEsol+U's, on the same structure. HSE06 gave no electronic permittivity. The response to a field didn't converge with the k-points of our usual mesh, and no finer one was run. So PBEsol stood in, with a U of 3.5 eV on Fe. In our tests PBEsol+U's value was 8 to 34% above HSE06's in seven magnets, so it doesn't compare well with another crystal's in HSE06.", "Electronic permittivity ε∞, with the ions held: 18.12 in the plane of a and b and 17.86 along c, with a mean of 18.04. Well below the gap and above the vibrations, the mean gives a refractive index of 4.247, and the birefringence is 0.031, with the lower index for a field along c.", "Born charges in e, as means over directions: Cu +0.62, Fe +3.00, S −1.81 (principal values −3.15, −1.70 and −0.58).", "Static permittivity, with the ions free and the cell held: 20.9 in the plane of a and b and 20.8 along c, with a mean of 20.8. Of the 2.81 that the ions add to the mean, 0.87 comes from the vibration at 330 cm⁻¹ (kinetic energy 62% S and 35% Fe), 0.70 from that at 368 cm⁻¹ (72% S and 27% Fe) and 0.65 from that at 357 cm⁻¹ (68% S and 31% Fe). The lowest vibration that adds 0.1 or more is at 274 cm⁻¹ (74% S and 21% Cu), and adds 0.22. The polar vibrations' mean frequency, weighted by what each adds and taken over inverse squares, is 280 cm⁻¹. That leaves out those under 96 cm⁻¹, which together add only 0.05.", "Optical vibrations at Γ, without the longitudinal shift, in cm⁻¹: 81* (×2), 96*, 98, 108* (×2), 186* (×2), 198, 274*, 277* (×2), 297, 306, 330* (×2), 341, 350, 357* (×2), 368*. Those marked * are infrared-active. The lowest one's kinetic energy is 72% Cu and 20% S, and the highest one's 72% S and 27% Fe. With the field that a long polar wave brings, the highest frequency in any direction is 390 cm⁻¹.", "For comparison, the crystal was relaxed again and calculated wholly in PBEsol, with a U of 3.5 eV on Fe, without dispersion forces. Its volume there is the same. That gives a mean electronic permittivity of 18.46 and a static one of 21.1, with the lowest vibration at 80 cm⁻¹."], "on_the_method": {"caveats": ["Our DFT code calculated the vibrations at Γ and the Born charges in r²SCAN+rVV10, from the forces and the Berry phases with atoms moved, for the relaxed crystal, in its magnetic order. Perturbation theory here doesn't take that functional with spin, so the electronic permittivity is PBEsol+U's, on the same structure. HSE06 gave no electronic permittivity. The response to a field didn't converge with the k-points of our usual mesh, and no finer one was run. So PBEsol stood in, with a U of 3.5 eV on Fe. In our tests PBEsol+U's value was 8 to 34% above HSE06's in seven magnets, so it doesn't compare well with another crystal's in HSE06."]}}, "run_times": {"this_calculation": ["Our DFT code, r²SCAN+rVV10 finite-difference Γ-point phonons with their ground state (8 atoms, 245 k-points, spin-polarised): 6.4 min on 16 vCPUs (AMD EPYC).", "Our DFT code, r²SCAN+rVV10 single point with Berry-phase polarisation, 8 runs (8 atoms, 7×7×7 k-mesh, spin-polarised): 49 s to 1.9 min each on 16 vCPUs, summing to 10 min.", "Our DFT code, HSE06 single point (8 atoms, 75 k-points, spin-polarised): 94 s on 16 vCPUs (Intel Xeon).", "Our DFT code, HSE06 DFPT permittivity and Born charges with their ground state (8 atoms, 75 k-points, spin-polarised): 15 min on 32 vCPUs (Intel Xeon).", "Our DFT code, PBEsol+U single point, 4 runs (8 atoms, spin-polarised): from 14 s (75 k-points) to 45 s (256 k-points) on 4 vCPUs, summing to 2.1 min.", "Our DFT code, PBEsol+U single point with band energies, 2 runs (8 atoms, 245 k-points, bands at 128 k-points, spin-polarised): 13 to 26 s each on 16 vCPUs.", "Our DFT code, PBEsol+U single point with band energies, 4 runs (8 atoms, 245 k-points, spin-polarised): from 22 s to 49 s (both of those: bands at 28 k-points) on 4 vCPUs, summing to 2.3 min.", "Our DFT code, PBEsol+U DFPT permittivity and Born charges with their ground state (8 atoms, 245 k-points, 384-point k-mesh for the field's response in a reduced basis, spin-polarised): 5.6 min on 16 vCPUs (Intel Xeon).", "Our DFT code, PBEsol+U relaxation (8 atoms, 147 k-points, spin-polarised, 5 steps): 90 s on 4 vCPUs (Intel Xeon).", "Our DFT code, PBEsol+U DFPT Γ-point phonons, permittivity and Born charges with their ground state (8 atoms, 245 k-points, 384-point k-mesh for the field's response in a reduced basis, spin-polarised): 7.8 min on 16 vCPUs (Intel Xeon).", "Together these used 17 vCPU-hours."]}}